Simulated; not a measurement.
{"subject": "Diffusion of one Cu adatom on Ag(111) under 3% of biaxial compression", "series": ["Adatoms on Ag(111) under 3% of biaxial compression, in which the adatom changes", "Cu adatoms on Ag(111), under strain, in which the biaxial strain changes"], "substrate": "The cell has Ag₆₄ and one adatom, in 11.19 × 11.19 Å at 60°, and is 22.6 Å high. It was cut from the fcc crystal (a = 4.077 Å in r²SCAN+rVV10), with close-packed rows along x, and its lowest 32 atoms are held. The clean slab was relaxed in each semilocal method, also from one random shake, which found nothing lower by over 0.02 eV. No other reconstruction was tried, whatever the real face does.", "method": {"r²SCAN+rVV10": "Plane-wave PAW in the DFT code, with a cutoff of 450 eV (the middle of a smooth one), 3 × 3 k-points centred on Γ, Gaussian smearing of 0.15 eV extrapolated to zero, and a dipole correction. Sites and saddles were run without spin, unless a test of each found a lower magnetic state. Each site and saddle is converged to 0.03 eV/Å on DFT's own forces, and each saddle's DFT curvature along its path is negative or nearly zero, unless a doubt says otherwise. Forces had an SCF tolerance of 1e-6 eV an atom, which is looser than the default. Each energy had the default, and the program's search for lower electronic states.", "PBEsol": "Converged in the same way at its own lattice constant (-0.6%), with a cutoff of 420 eV. Its points began at r²SCAN+rVV10's, and it had no search of its own for other sites or paths.", "RPBE": "Converged in the same way at its own lattice constant (+3.3%), with a cutoff of 420 eV. Its points began at r²SCAN+rVV10's, and it had no search of its own for other sites or paths.", "search": "The learned potential PET-MAD-S v1.6.0, corrected to this case's 9 r²SCAN+rVV10 points, proposed the structures. From 6 unlike places it found 2 sites and traced 1 path between sites, and 4 exchanges with one surface atom, of which DFT followed the lowest if it came within about 0.6 eV of the hops. Every energy here is DFT's, but which sites a saddle joins, and the stability of each point in other directions, rest on that corrected potential. An exchange that DFT didn't follow can still end far below the adatom's lowest site.", "left_out": "The energies have no zero-point or thermal part, and no spin–orbit coupling. The cell is neutral, and the surface has no defects but those named."}, "known_errors": ["No measurement on a strained, capped, alloyed or partly covered metal was compared. Against 87 measured barriers on flat faces, mostly of metals, r²SCAN+rVV10's median error is 26% (0.08 eV), more often too high than too low, which misses our mark of 20%. Between cases that share an adatom or a substrate and differ by over 0.1 eV, it has the right order in 169 of 186 pairs, with a mean error of 47% of the mean difference. The measurements have errors too, and those of different laboratories sometimes differ severalfold. On the 67 that all three have, the median errors are 25% in r²SCAN+rVV10, 26% in PBEsol and 19% in RPBE.", "Against 26 measured adsorption energies of metal atoms, nearly all on metals, r²SCAN+rVV10's median error is 26% (0.53 eV; always guessing the measured median gives 15%), and it binds too strongly in 21. That misses our mark of 10%.", "A harder search from other starts, begun on another potential, was made for 24 random cases of this sort. It changed none of 31 barriers by over 0.03 eV, and 2 more had a value in only one of the searches. Rearranged structures are only met by chance, and it met one over 0.1 eV below the usual search's lowest in 1 of those cases. In one its lowest site was 1.6 eV (20%) higher.", "In 15 random cases on flat metals, two more layers with a finer k-mesh and more vacuum changed barriers by a mean of 0.01 eV (2% of their mean size) and at most 0.03 eV, and adsorption energies by a mean of 0.04 eV (1% or less of their mean size) and at most 0.14 eV. In 1 case the larger cell gave no barrier. In one more the two cells' lowest sites were unlike structures, 2.8 eV apart.", "In 11 random cases on flat metals, a wider cell changed barriers by a mean of 0.01 eV (3% of their mean size) and at most 0.07 eV, and adsorption energies by a mean of 0.04 eV (1% of their mean size) and at most 0.11 eV. In one more the two cells' lowest sites were unlike structures, 1.1 eV apart."], "meanings": "An adsorption energy is from the clean slab and the free atom, and is negative where the atom binds. A barrier for hopping is the highest saddle on the lowest route that was found from the adatom's lowest site to a copy of it, less that site's energy. A structure counts as rearranged, and not as a site, if an atom of the slab has left its place, or if the adatom lies over 2 Å below where it would touch the slab from above (by covalent radii).", "energies_eV": {"barrier for hopping, in the easiest direction": {"r²SCAN+rVV10": 0.062, "PBEsol": 0.069, "RPBE": 0.055}, "adsorption energy": {"r²SCAN+rVV10": -2.611, "PBEsol": -2.612, "RPBE": -1.831}}, "agreement_between_methods": ["The barrier for hopping spans 0.014 eV among these 3 methods, or 23% of their mean size.", "The adsorption energy spans 0.781 eV among these 3 methods, or 33% of their mean size.", "They agree on the sign of each energy that more than one of them gives."], "rates_per_second": {"about": "At 25, 100, 250 and 400 °C, for crossing one copy of that saddle from the site that its barrier counts from, by transition-state theory with no tunnelling or recrossing. Every method takes r²SCAN+rVV10's prefactors, which treat the adatom alone, on a held slab, as a quantum harmonic oscillator. The prefactors haven't been checked against measurements, and an error of 0.1 eV in a barrier changes a rate 49-fold at 25 °C and 5.6-fold at 400 °C.", "hopping, in the easiest direction": {"prefactor": "2.0e12, 2.0e12, 2.0e12, 2.0e12 (from vibrations of 2.6, 2.6 and 5.1 THz at the site, and 3.4 and 5.2 THz across the saddle)", "note": "The barrier is under 3 kT from 25 °C in r²SCAN+rVV10, PBEsol and RPBE. The motion is then no longer by separate hops, and the rate is only a scale.", "r²SCAN+rVV10": "1.8e11, 2.8e11, 4.9e11, 6.7e11", "PBEsol": "1.3e11, 2.3e11, 4.2e11, 5.9e11", "RPBE": "2.3e11, 3.5e11, 5.8e11, 7.6e11", "fastest_over_slowest": "1.7, 1.5, 1.4, 1.3"}}, "routes_in_r²SCAN+rVV10": {"barrier for hopping, in the easiest direction": "Routes of this height span the whole plane. On the corrected potential one of them has 2 moves, of 1.6 and 1.6 Å, and advances by (2.8, 0.0) Å."}, "sites_and_saddles_in_r²SCAN+rVV10": {"lowest site": {"place": "an fcc hollow (above no atom of the second layer)", "nearest_neighbours_A": "3 Ag at 2.53", "height_over_the_clean_slab's_outermost_atom_A": 1.91, "most_displaced_atom_of_the_slab": "Ag, by 0.03 Å", "adatom's_Bader_charge_e": 0.07, "adatom's_Hirshfeld_moment_muB": 0.0, "change_in_the_work_function_eV": -0.25, "atoms_around_the_adatom_A": "Cu 0.00 0.00 0.00; Ag 0.00 1.64 -1.92; Ag -1.42 -0.82 -1.92; Ag 1.42 -0.82 -1.92; Ag -2.79 1.61 -1.89; Ag 2.79 1.61 -1.89; Ag 0.00 -3.23 -1.89"}, "saddle of the hop": {"energy_over_the_lowest_site_eV": 0.062, "place": "a bridge", "nearest_neighbours_A": "2 Ag at 2.47, 1 Ag at 2.92, 1 Ag at 2.94", "height_over_the_clean_slab's_outermost_atom_A": 1.88, "most_displaced_atom_of_the_slab": "Ag, by 0.16 Å", "adatom's_Bader_charge_e": 0.06, "adatom's_Hirshfeld_moment_muB": 0.0, "change_in_the_work_function_eV": -0.24, "adatom's_rough_share_of_the_motion_along_the_path": 0.95, "atoms_around_the_adatom_A": "Cu 0.00 0.00 0.00; Ag 0.72 -1.27 -1.99; Ag -0.74 1.26 -1.99; Ag 2.03 1.17 -1.74; Ag -2.06 -1.19 -1.74; Ag 0.69 3.64 -1.88; Ag 3.50 -1.23 -1.88; Ag -3.53 1.21 -1.89; Ag -0.72 -3.66 -1.89"}, "other site 1": {"energy_over_the_lowest_site_eV": 0.005, "place": "an hcp hollow (above an atom of the second layer)", "nearest_neighbours_A": "3 Ag at 2.53", "height_over_the_clean_slab's_outermost_atom_A": 1.92, "most_displaced_atom_of_the_slab": "Ag, by 0.03 Å", "adatom's_Bader_charge_e": 0.07, "adatom's_Hirshfeld_moment_muB": 0.0, "change_in_the_work_function_eV": -0.25, "atoms_around_the_adatom_A": "Cu 0.00 0.00 0.00; Ag -1.42 0.82 -1.93; Ag 0.00 -1.64 -1.93; Ag 1.42 0.82 -1.93; Ag -2.79 -1.61 -1.89; Ag 2.80 -1.61 -1.89; Ag 0.00 3.23 -1.89"}}, "clean_surface": {"work_function_eV": {"r²SCAN+rVV10": 4.52, "PBEsol": 4.64, "RPBE": 4.24}, "top_layer's_d_band_centre_from_the_Fermi_level_eV": {"r²SCAN+rVV10": {"Ag": -4.57}}}, "free_atom": {"moment_muB": {"r²SCAN+rVV10": 1.0, "PBEsol": 1.0, "RPBE": 1.0}}, "run_times": ["r²SCAN+rVV10 relaxation of a bulk metal in the DFT code (1 atoms): 8 s on 8 vCPUs (AMD EPYC).", "r²SCAN+rVV10 relaxation of a clean slab (64 atoms): 320 s on 16 vCPUs (AMD EPYC).", "search for sites and paths on the learned potential PET-MAD-S v1.6.0 (65 atoms): 140 s on 8 vCPUs (AMD EPYC).", "r²SCAN+rVV10 single points that steer the search in the DFT code, 2 runs (65 atoms): 75 to 299 s each on 16 vCPUs (AMD EPYC 9755, Intel Xeon 6975P-C).", "search for sites and paths on the learned potential PET-MAD-S v1.6.0, corrected to the DFT points so far, 2 runs (65 atoms): 164 to 236 s each on 8 vCPUs (AMD EPYC, Intel Xeon).", "r²SCAN+rVV10 points that settle a minimum, and its search for lower states, in the DFT code, 2 runs (65 atoms): 748 to 1,207 s each on 16 vCPUs (Intel Xeon).", "r²SCAN+rVV10 points that settle a saddle, and its search for lower states, in the DFT code (65 atoms): 816 s on 16 vCPUs (Intel Xeon).", "r²SCAN+rVV10 single point of a clean slab, with the search for lower states, in the DFT code (64 atoms): 484 s on 16 vCPUs (AMD EPYC).", "r²SCAN+rVV10 states of a free atom in the DFT code (1 atoms): 31 s on 8 vCPUs (AMD EPYC).", "r²SCAN+rVV10 single points for the adatom's vibrations in the DFT code, 2 runs (65 atoms): 413 to 511 s each on 16 vCPUs (AMD EPYC 9755, Intel Xeon Platinum 8488C).", "PBEsol relaxation of a bulk metal in the DFT code (1 atoms): 8 s on 8 vCPUs (AMD EPYC).", "PBEsol relaxation of a clean slab, 2 runs (64 atoms): 29 to 242 s each on 16 vCPUs (AMD EPYC, Intel Xeon).", "PBEsol single point of a clean slab, with the search for lower states, in the DFT code (64 atoms): 573 s on 16 vCPUs (Intel Xeon).", "PBEsol states of a free atom in the DFT code (1 atoms): 11 s on 8 vCPUs (AMD EPYC).", "PBEsol points that settle a minimum, and its search for lower states, in the DFT code, 2 runs (65 atoms): 260 to 594 s each on 16 vCPUs (AMD EPYC, Intel Xeon).", "PBEsol points that settle a saddle, and its search for lower states, in the DFT code (65 atoms): 404 s on 16 vCPUs (Intel Xeon).", "RPBE relaxation of a bulk metal in the DFT code (1 atoms): 8 s on 8 vCPUs (AMD EPYC).", "RPBE relaxation of a clean slab, 2 runs (64 atoms): 37 to 377 s each on 16 vCPUs (AMD EPYC 9755, Intel Xeon).", "RPBE single point of a clean slab, with the search for lower states, in the DFT code (64 atoms): 329 s on 16 vCPUs (AMD EPYC).", "RPBE states of a free atom in the DFT code (1 atoms): 11 s on 8 vCPUs (AMD EPYC).", "RPBE points that settle a minimum, and its search for lower states, in the DFT code, 2 runs (65 atoms): 272 to 310 s each on 16 vCPUs (AMD EPYC, Intel Xeon).", "RPBE points that settle a saddle, and its search for lower states, in the DFT code (65 atoms): 444 s on 16 vCPUs (Intel Xeon)."]}